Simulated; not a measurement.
{"formula": "Ge3Te2Se", "space_group": "Pmmn", "property": "quasiparticle band gap", "method": {"name": "G₀W₀ from HSE06, without phonons or spin–orbit coupling, but for the values that name the coupling", "program": "dft", "known_error": "In our tests on six crystals whose gaps in r²SCAN are too narrow to start from, G₀W₀ from HSE06 without spin–orbit coupling was 0.1 to 0.5 eV wider than the measured gap."}, "notes": ["For the gap with spin–orbit coupling, each band edge is moved as the coupling moves it in r²SCAN.", "The DFT code gives the quasiparticle levels, and our own scripts extrapolate them in plane waves and k-points and interpolate them onto a denser mesh of k-points.", "Coordinates of k are in the reciprocal axes of the conventional cell."], "structure": {"origin_choice": 2, "cell": {"a": 4.131, "b": 12.363, "c": 5.924}, "sites": [["Ge", "2a", 0.25, 0.25, 0.2022], ["Ge", "4e", 0.25, 0.5897, 0.236], ["Te", "4e", 0.25, 0.5792, 0.7482], ["Se", "2a", 0.25, 0.25, 0.7727]], "relaxed_in": "r²SCAN+rVV10", "starting_structure": "a calculated one from the Alexandria database"}, "values": {"band_gap_eV": 0.59, "gap_type": "indirect", "valence_top_at": "Γ", "conduction_bottom_at": "near k = (0.48, 0.02, 0.5)", "least_direct_gap_eV": 0.65, "least_direct_gap_at": "near k = (0.47, 0, 0.5)", "numerical_error_eV": 0.06, "quasiparticle_weight_at_valence_top": 0.78, "quasiparticle_weight_at_conduction_bottom": 0.78, "gap_between_the_same_states_in_HSE06_eV": 0.53, "gap_between_the_same_states_with_bare_exchange_eV": 3.2, "band_gap_with_spin_orbit_eV": 0.49, "least_direct_gap_with_spin_orbit_eV": 0.57}, "ground_state": {"method": "r²SCAN+rVV10", "program": "dft", "energy_above_hull_meV_per_atom": 67, "band_gap_eV": 0.29, "band_gap_with_spin_orbit_eV": 0.2, "magnetic_order": "none"}, "notes_on_the_results": {"notes": ["On 96 k-points, with the screening and the empty bands cut off at 100 eV, G₀W₀'s gap is an unconverged 0.42 eV. Extrapolating the mesh, from 48 and 96 points, changes that by +0.01 eV. Extrapolating the basis, by runs with harder PAW files and cutoffs of up to 260 eV on a coarser mesh, and by a remainder that is fitted to higher cutoffs in small cells, changes it by +0.16 eV. The numerical error is about ±0.06 eV, mostly from the basis.", "With the coupling, r²SCAN's least direct gap is 0.25 eV. Its bands are taken not to be inverted, since the states on the gap's two sides don't exchange their weights on the elements.", "The remaining notes are on the crystal's structure and ground state.", "Another structure of this formula, one from OQMD in space group P3m1, lies 22 meV per atom below the crystal."]}, "run_times": {"this_property": ["G₀W₀@HSE06 quasiparticle energies with their ground state, 4 runs (12 atoms): from 52 s (18 k-points, 777 bands, 100 eV screening cutoff) to 4.5 min (4 k-points, 2,970 bands, 260 eV screening cutoff) on 16 vCPUs (Intel Xeon), summing to 8.1 min.", "G₀W₀@HSE06 quasiparticle energies with their ground state, 2 runs (12 atoms, 777 bands, 100 eV screening cutoff): 59 s (48 k-points) and 3.0 min (96 k-points) on 60 vCPUs (Intel Xeon).", "G₀W₀@HSE06 quasiparticle energies with their ground state (12 atoms, 4 k-points, 777 bands, 100 eV screening cutoff): 71 s on 4 vCPUs (Intel Xeon).", "r²SCAN+rVV10 single point with band energies, 3 runs (12 atoms, 72 k-points): from 14 s (bands at 5 k-points) to 20 s (bands at 20 k-points) on 4 vCPUs (Intel Xeon), summing to 50 s.", "r²SCAN single point, 2 runs (12 atoms): 11 s (32 k-points) and 24 s (150 k-points) on 4 vCPUs (AMD EPYC).", "r²SCAN single point with band energies, 2 runs (12 atoms, 72 k-points): 11 s (bands at 67 k-points) and 12 s (bands at 110 k-points) on 16 vCPUs (AMD EPYC).", "r²SCAN single point with band energies, 2 runs (12 atoms, 72 k-points): 22 s (bands at 25 k-points) and 26 s (bands at 45 k-points) on 4 vCPUs (AMD EPYC).", "r²SCAN+SOC single point with band energies, 2 runs (12 atoms, 60 k-points): 27 s (bands at 9 k-points) and 31 s (with a search for the band edges over many further k-points) on 16 vCPUs (Intel Xeon).", "r²SCAN single point with band energies, 2 runs (12 atoms): 14 s (72 k-points, bands at 5 k-points) and 15 s (60 k-points, bands at 9 k-points) on 4 vCPUs (Intel Xeon).", "Together these used 6.7 vCPU-hours."]}}